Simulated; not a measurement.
{"title": "Ligand exchange on a hydrogen-ended face, on Si(100)-(2×1), with one H on each dimer atom: Ru(EtCp)(dmpd) binds at Si–H and loses dmpd as Hdmpd", "sort": "ligand exchange on a hydrogen-ended face", "process": "Steps of this sort occur in a precursor's half-cycle of atomic layer deposition. These molecules and this surface are one of many combinations that were calculated for comparison, and need not be a working process.", "equation": "Si–H* + Ru(EtCp)(dmpd) → Si–Ru(EtCp)* + Hdmpd", "notation": "A star marks what is bound to the surface. EtCp is ethylcyclopentadienyl and dmpd is 2,4-dimethylpentadienyl.", "surface": "Si(100)-(2×1), with one H on each dimer atom", "molecules": ["Ru(EtCp)(dmpd), (2,4-dimethylpentadienyl)(ethylcyclopentadienyl)ruthenium (DER)", "Hdmpd, 2,4-dimethyl-1,3-pentadiene"], "series": [{"series": "on several surfaces: Ru(EtCp)(dmpd) binds at X–H and loses dmpd as Hdmpd", "what_changes": "the surface", "here": "Si(100)-(2×1), with one H on each dimer atom"}], "method": {"slab": "The slab was cut from the bulk crystal, with 7 atomic layers and an H-capped back. The lowest 2 layers and their H are held. The cell has r²SCAN+rVV10's own lattice constants. This is the flat monohydride, whereas a wafer that was last cleaned in HF is rougher and richer in H. For this record DFT relaxed all but the 32 held atoms of the slab's 80 (Si₅₆H₂₄), in a periodic cell of 10.87 by 10.87 Å at 90° (1.18 nm²) that is 30 Å high.", "dft": "Plane-wave PAW DFT in our DFT code, with a cutoff of 510 eV (around which the plane waves fade out), a 2×2 mesh of k-points shifted from Γ by 0.5 and 0.5 of a step, Gaussian smearing of 0.01 eV and a dipole correction. Each gas is one molecule in a box, at the same cutoff. Structures were converged on r²SCAN+rVV10's own forces, to 0.03 eV/Å unless a doubt says otherwise, by our optimiser, in which a learned potential only chooses the next point. Each energy is then a single point with a search for lower electronic states, magnetic ones included. The values in HSE06-D3(BJ), rev-vdW-DF2 and RPBE are such single points on r²SCAN+rVV10's structures, and not those methods' own minima or saddles. RPBE has no dispersion term, so can put a state that dispersion binds, as it does a large adsorbed molecule, far too high. The values on a finer k-mesh are single points on the same structures. VASP 6.6.1 repeated r²SCAN+rVV10's single points, with its own PAW datasets and a cutoff of 600 eV.", "search": "Paths were searched with the potential PET-MAD (PET-MAD-S 1.6, learned from r²SCAN without spin), with D3(BJ) added. From 2 choices of reacting atoms it relaxed 224 poses with the bonds half made, tried to climb from 32 of them to saddles, and drove the bonds from 20 other starts, and found 46 paths, repeats included. A second learned potential made 156 further searches for saddles and relaxed 200 poses of the adsorbed gas. The path that is given began as the second potential's proposal. 2 of the lowest paths were then tried in DFT. The record gives one that runs downhill from the gas if there is one, and otherwise the lowest, preferring those without side reactions. Each saddle has a negative curvature in DFT, and was followed down on both sides. A lower path, or another reaction altogether, may exist. Any barrier between the gas and the path's start wasn't searched for in DFT.", "clusters": "A value “on a cluster” is the slab's in HSE06-D3(BJ), plus the named method's less HSE06-D3(BJ)'s on C14H34RuSi9, which is cut from each structure around the reacting atoms, with H on its 12 cut bonds. A gas is its own cluster. Those runs are our DFT code's, all-electron and scalar-relativistic, with the functionals in x2c-TZVPPall with added diffuse functions, and with no counterpoise correction. Whatever the cluster leaves out, such as most of a molecule's binding by dispersion, stays the hybrid's. As a test of the cut, the change from r²SCAN+rVV10 to HSE06-D3(BJ) in the barrier differs by 0.04 eV between cluster and slab, or 3% of that value.", "zero_point_terms": "They are harmonic, from the vibrations of 18 atoms at and around the reacting bonds, with all the others held. Each is for r²SCAN+rVV10's own states, and needn't suit a method whose value is between others. None is given for a value whose free molecule isn't wholly among those atoms.", "warnings": "The optimiser's points go through the program's interface for dynamics, which can warn of a trajectory's energy whenever the search jumps to an unrelated structure. A real change of electronic state at a given structure shows against its single point, and is then listed as a doubt."}, "known_errors": ["This sort of step hasn't been checked against measurements. Where 17 of our saddles' energies from the gas were set against experiments, mostly for small molecules on silicon and metals, r²SCAN+rVV10 was off by 0.38 eV on average (70% of their mean size), and too low in 16. On the same structures the error was 0.30 eV (55%) in rev-vdW-DF2, 0.28 eV (51%) in RPBE.", "In 97 random steps of this kind, searched with one potential, a second search with twice the tries found a path more than 0.1 eV lower, or one with no barrier, in 16, where barriers averaged 0.9 eV. Three slower ones hadn't ended, and neither search can find a mechanism that wasn't among its routes.", "On our structures, mostly of non-metals, VASP's single points repeated 133 of r²SCAN+rVV10's barriers to 0.008 eV on average (1% of their mean size), and 159 reaction energies to 0.012 eV (1%). A finer k-mesh moved such values by under 0.01 eV on average (under 1%), and by 0.17 eV at most.", "Energies are electronic ones, extrapolated to no smearing, with no zero-point, thermal or entropy terms and no spin–orbit coupling. They hold for this slab and coverage, and the slab's size wasn't varied for this case."], "reacting_bonds": {"site_and_mechanism": "at a SiH bonded to three Si, with that group's own hydrogen", "bonds_to_form": ["H79–C104", "Ru81–Si55"], "bonds_to_break": ["Si55–H79"], "bonds_free_to_break_or_stay": ["Ru81–C98", "Ru81–C99", "Ru81–C101", "Ru81–C102", "Ru81–C104"]}, "outcome": "Two saddles were found on the path. The path's largest rise is from the path's end to the products apart.", "values": [{"quantity": "barrier", "definition": "The energy of saddle 2 less that of the path's start. It's the path's largest rise from a minimum to a later saddle.", "eV": {"r²SCAN+rVV10": 1.36, "HSE06-D3(BJ)": 1.37, "rev-vdW-DF2": 1.31, "RPBE": 1.52, "ωB97M-V on a cluster": 1.62, "r²SCAN+rVV10 on a finer k-mesh": 1.36, "r²SCAN+rVV10 in VASP": 1.37}, "agreement": "The slab's 3 methods with dispersion span 0.06 eV, or 4% of r²SCAN+rVV10's value.", "zero_point_term_to_add_eV": {"r²SCAN+rVV10": 0.05}}, {"quantity": "saddle's energy from the gas", "definition": "The energy of saddle 2 less that of the reactants apart. It's negative where the saddle lies below the gas's level.", "eV": {"r²SCAN+rVV10": 0.79, "HSE06-D3(BJ)": 0.63, "rev-vdW-DF2": 0.75, "RPBE": 1.88, "ωB97M-V on a cluster": 0.93, "r²SCAN+rVV10 on a finer k-mesh": 0.79, "r²SCAN+rVV10 in VASP": 0.76}, "agreement": "The slab's 3 methods with dispersion agree on the sign, and span 0.16 eV, or 20% of r²SCAN+rVV10's value. RPBE, without dispersion, has the same sign as r²SCAN+rVV10."}, {"quantity": "reverse barrier", "definition": "The energy of saddle 2 less that of the path's end. It's the largest such rise on the way back from the path's end.", "eV": {"r²SCAN+rVV10": 1.4, "HSE06-D3(BJ)": 1.45, "rev-vdW-DF2": 1.32, "RPBE": 0.85, "ωB97M-V on a cluster": 1.62, "r²SCAN+rVV10 on a finer k-mesh": 1.4, "r²SCAN+rVV10 in VASP": 1.4}, "agreement": "The slab's 3 methods with dispersion span 0.13 eV, or 9% of r²SCAN+rVV10's value.", "zero_point_term_to_add_eV": {"r²SCAN+rVV10": -0.04}}, {"quantity": "largest rise", "definition": "Each method's own largest rise from one state to a later one, between the reactants and the products, among the states that it calculated. In r²SCAN+rVV10 it's from the path's end to the products apart.", "eV": {"r²SCAN+rVV10": 1.54, "HSE06-D3(BJ)": 1.59, "rev-vdW-DF2": 1.5, "RPBE": 1.88, "ωB97M-V on a cluster": 1.73, "r²SCAN+rVV10 on a finer k-mesh": 1.54, "r²SCAN+rVV10 in VASP": 1.57}, "agreement": "The slab's 3 methods with dispersion span 0.09 eV, or 6% of r²SCAN+rVV10's value."}, {"quantity": "adsorption energy", "definition": "The energy of the path's start less that of the reactants apart. It's negative where the gas binds, before it reacts. Only places near the reacting sites were searched.", "eV": {"r²SCAN+rVV10": -0.58, "HSE06-D3(BJ)": -0.74, "rev-vdW-DF2": -0.57, "RPBE": 0.36, "ωB97M-V on a cluster": -0.7, "r²SCAN+rVV10 on a finer k-mesh": -0.58, "r²SCAN+rVV10 in VASP": -0.61}, "agreement": "The slab's 3 methods with dispersion agree on the sign, and span 0.17 eV, or 29% of r²SCAN+rVV10's value. RPBE, without dispersion, has the opposite sign to r²SCAN+rVV10."}, {"quantity": "reaction energy", "definition": "The energy of the products apart less that of the reactants apart. It's negative where the step releases energy. The surface after was relaxed from this path's end, and may not be in its lowest form.", "eV": {"r²SCAN+rVV10": 0.93, "HSE06-D3(BJ)": 0.78, "rev-vdW-DF2": 0.92, "RPBE": 0.78, "ωB97M-V on a cluster": 1.04, "r²SCAN+rVV10 on a finer k-mesh": 0.93, "r²SCAN+rVV10 in VASP": 0.93}, "agreement": "The slab's 3 methods with dispersion agree on the sign, and span 0.15 eV, or 16% of r²SCAN+rVV10's value. RPBE, without dispersion, has the same sign as r²SCAN+rVV10."}, {"quantity": "reaction energy to the lowest product found", "definition": "The same equation's energy, to the lowest product found, which DFT relaxed from a like state that this or another case had reached on the same face. This case's series take this value. In it Si47 is bonded to Si55, Si35, Si40, Ru81 and Si56; Si55 is bonded to Si47, Si42, Si54 and Ru81; Si56 is bonded to H80, Ru81, Si48, Si51 and Si47; Ru81 is bonded to C86, C87, C88, C82, C83, Si56, Si55 and Si47. It's the lower of the two in r²SCAN+rVV10, but in RPBE the product of the plain reaction energy lies lower.", "eV": {"r²SCAN+rVV10": 0.47, "HSE06-D3(BJ)": 0.34, "rev-vdW-DF2": 0.44, "RPBE": 0.84, "r²SCAN+rVV10 on a finer k-mesh": 0.47, "r²SCAN+rVV10 in VASP": 0.47}, "agreement": "The slab's 3 methods with dispersion agree on the sign, and span 0.13 eV, or 28% of r²SCAN+rVV10's value. RPBE, without dispersion, has the same sign as r²SCAN+rVV10."}, {"quantity": "reaction energy before anything leaves", "definition": "The energy of the path's end less that of the reactants apart.", "eV": {"r²SCAN+rVV10": -0.61, "HSE06-D3(BJ)": -0.82, "rev-vdW-DF2": -0.57, "RPBE": 1.03, "ωB97M-V on a cluster": -0.69, "r²SCAN+rVV10 on a finer k-mesh": -0.61, "r²SCAN+rVV10 in VASP": -0.64}, "agreement": "The slab's 3 methods with dispersion agree on the sign, and span 0.25 eV, or 41% of r²SCAN+rVV10's value. RPBE, without dispersion, has the opposite sign to r²SCAN+rVV10."}, {"quantity": "desorption energy of what leaves", "definition": "The energy of the products apart less that of the path's end. It includes the surface's relaxation afterwards, and no barrier to it was searched for.", "eV": {"r²SCAN+rVV10": 1.54, "HSE06-D3(BJ)": 1.59, "rev-vdW-DF2": 1.5, "RPBE": -0.25, "ωB97M-V on a cluster": 1.73, "r²SCAN+rVV10 on a finer k-mesh": 1.54, "r²SCAN+rVV10 in VASP": 1.57}, "agreement": "The slab's 3 methods with dispersion agree on the sign, and span 0.09 eV, or 6% of r²SCAN+rVV10's value. RPBE, without dispersion, has the opposite sign to r²SCAN+rVV10."}], "notes": ["DFT's first path began with a bond already parted or formed, and the way there raised its top to +1.02 eV from the reactants apart in r²SCAN+rVV10. It then tried the proposed paths that start whole and whose saddles lay below that. This record gives the second path. The first's last energy is +1.14 eV.", "No rate is given, since the barrier or the vibrations that were calculated don't support one."], "states": {"about": "All of these are r²SCAN+rVV10's, unless a key names another method. An atom's number is its place in the cell, and a bonded neighbour is any atom within about 1.3 times the sum of the covalent radii, which at a saddle can be a mere contact. Energies count from the surface before the step, with any arriving gas far away. An imaginary wavenumber is from DFT's curvature along a direction that the optimiser's model gave, so its size is a lower limit. Stiff vibrations are the harmonic ones above 1300 cm⁻¹, of the atoms around the reacting bonds alone. Bader's charges are left out where their basins were doubtful, and on a slab with covalent bonds between like atoms, where their signs can mislead. Löwdin's are on another scale, and are too positive by the electrons that their orbitals miss, as their mean shows. A slab's gap and edges are those of the whole thin slab at its k-points, surface states and underside included, so they aren't the material's own. Those points omit Γ, so they can overstate even the slab's gap, and serve only to compare states. Where a molecule has no bound empty level, its LUMO is a state of its box. The dipole is the whole cell's, and is positive where its positive end is on top.", "in_order": [{"state": "the surface before the step", "is": "a minimum", "lengths_Å": {"Si55–H79": 1.49}, "stiff_vibrations_per_cm": [2158], "bonded_neighbours_Å": {"Si55": "H79 1.49, Si42 2.36, Si47 2.36, Si54 2.41", "H79": "Si55 1.49"}, "loewdin_charges_e": {"Si55": 0.15, "H79": -0.04, "mean of all atoms": 0.04}, "gap_eV": {"r²SCAN+rVV10": 1.69, "HSE06-D3(BJ)": 2.12}, "band_edges_from_the_vacuum_eV": {"r²SCAN+rVV10": {"highest_filled": -5.24, "lowest_empty": -3.56}, "HSE06-D3(BJ)": {"highest_filled": -5.49, "lowest_empty": -3.37}}, "dipole_e_Å": 0.04}, {"state": "the arriving gas", "is": "a molecule of RuC₁₄H₂₀", "lengths_Å": {"Ru81–C98": 2.15, "Ru81–C99": 2.15, "Ru81–C101": 2.19, "Ru81–C102": 2.16, "Ru81–C104": 2.16}, "bonded_neighbours_Å": {"Ru81": "10 C at 2.15 to 2.25", "C98": "H106 1.08, H105 1.09, C99 1.43, Ru81 2.15", "C99": "C101 1.43, C98 1.43, C100 1.50, Ru81 2.15", "C101": "H110 1.09, C99 1.43, C102 1.43, Ru81 2.19", "C102": "C104 1.43, C101 1.43, C103 1.51, Ru81 2.16", "C104": "H114 1.08, H115 1.09, C102 1.43, Ru81 2.16"}, "loewdin_charges_e": {"Ru81": 0.71, "C98": -0.44, "C99": 0.04, "C101": -0.18, "C102": 0.04, "C104": -0.44, "mean of all atoms": 0.04}, "homo_lumo_gap_eV": {"r²SCAN+rVV10": 3.93, "HSE06-D3(BJ)": 4.75}}, {"state": "the path's start", "is": "a minimum", "energy_eV": -0.58, "lengths_Å": {"H79–C104": 2.95, "Ru81–Si55": 4.5, "Si55–H79": 1.49, "Ru81–C98": 2.17, "Ru81–C99": 2.15, "Ru81–C101": 2.17, "Ru81–C102": 2.16, "Ru81–C104": 2.17}, "bonded_neighbours_Å": {"Si55": "H79 1.49, Si42 2.36, Si47 2.36, Si54 2.41", "H79": "Si55 1.49", "Ru81": "10 C at 2.15 to 2.21", "C98": "H106 1.08, H105 1.09, C99 1.43, Ru81 2.17", "C99": "C98 1.43, C101 1.43, C100 1.51, Ru81 2.15", "C101": "H110 1.09, C102 1.43, C99 1.43, Ru81 2.17", "C102": "C104 1.43, C101 1.43, C103 1.50, Ru81 2.16", "C104": "H114 1.08, H115 1.09, C102 1.43, Ru81 2.17"}, "loewdin_charges_e": {"Si55": 0.14, "H79": -0.04, "Ru81": 0.72, "C98": -0.44, "C99": 0.04, "C101": -0.18, "C102": 0.05, "C104": -0.43, "mean of all atoms": 0.04}, "gap_eV": {"r²SCAN+rVV10": 1.39, "HSE06-D3(BJ)": 2.11}, "dipole_e_Å": 0.35}, {"state": "saddle 1", "is": "a saddle", "energy_eV": 0.73, "lengths_Å": {"H79–C104": 1.36, "Ru81–Si55": 3.97, "Si55–H79": 2.29, "Ru81–C98": 2.18, "Ru81–C99": 2.18, "Ru81–C101": 2.18, "Ru81–C102": 2.14, "Ru81–C104": 2.25}, "angles_deg": {"Si55–H79–C104": 130, "Ru81–C104–H79": 57, "H79–Si55–Ru81": 17, "C98–Ru81–Si55": 70, "C99–Ru81–Si55": 105, "C101–Ru81–Si55": 117, "C102–Ru81–Si55": 96, "C104–Ru81–Si55": 57}, "imaginary_wavenumber_per_cm": 362, "bonded_neighbours_Å": {"Si55": "Si42 2.37, Si47 2.38, Si54 2.44", "H79": "C104 1.36, Ru81 1.89", "Ru81": "H79 1.89, 10 C at 2.14 to 2.25", "C98": "H106 1.08, H105 1.09, C99 1.42, Ru81 2.18", "C99": "C98 1.42, C101 1.43, C100 1.51, Ru81 2.18", "C101": "H110 1.09, C102 1.42, C99 1.43, Ru81 2.18", "C102": "C101 1.42, C104 1.46, C103 1.50, Ru81 2.14", "C104": "H114 1.09, H115 1.09, H79 1.36, C102 1.46, Ru81 2.25"}, "loewdin_charges_e": {"Si55": -0.27, "H79": 0.13, "Ru81": 0.77, "C98": -0.4, "C99": 0.06, "C101": -0.17, "C102": 0.06, "C104": -0.38, "mean of all atoms": 0.04}, "gap_eV": {"r²SCAN+rVV10": 1.37, "HSE06-D3(BJ)": 1.78}, "dipole_e_Å": 1.48}, {"state": "intermediate 1", "is": "a minimum", "energy_eV": 0.71, "lengths_Å": {"H79–C104": 1.23, "Ru81–Si55": 4.09, "Si55–H79": 2.64, "Ru81–C98": 2.18, "Ru81–C99": 2.18, "Ru81–C101": 2.18, "Ru81–C102": 2.15, "Ru81–C104": 2.3}, "other_bonds_since_the_reactants": "H79–Ru81 formed"}, {"state": "saddle 2", "is": "a saddle", "energy_eV": 0.79, "lengths_Å": {"H79–C104": 1.12, "Ru81–Si55": 3.82, "Si55–H79": 2.89, "Ru81–C98": 2.21, "Ru81–C99": 2.18, "Ru81–C101": 2.18, "Ru81–C102": 2.19, "Ru81–C104": 2.56}, "angles_deg": {"Si55–H79–C104": 160, "Ru81–C104–H79": 55, "H79–Si55–Ru81": 33, "C98–Ru81–Si55": 70, "C99–Ru81–Si55": 107, "C101–Ru81–Si55": 127, "C102–Ru81–Si55": 110, "C104–Ru81–Si55": 74}, "imaginary_wavenumber_per_cm": 59, "bonded_neighbours_Å": {"Si55": "Si47 2.38, Si42 2.38, Si54 2.43", "H79": "C104 1.12", "Ru81": "9 C at 2.13 to 2.24", "C98": "H106 1.08, H105 1.08, C99 1.41, Ru81 2.21", "C99": "C98 1.41, C101 1.43, C100 1.50, Ru81 2.18", "C101": "H110 1.09, C102 1.41, C99 1.43, Ru81 2.18", "C102": "C101 1.41, C104 1.50, C103 1.50, Ru81 2.19", "C104": "H115 1.09, H114 1.09, H79 1.12, C102 1.50"}, "loewdin_charges_e": {"Si55": -0.28, "H79": 0.18, "Ru81": 0.76, "C98": -0.39, "C99": 0.06, "C101": -0.17, "C102": 0.04, "C104": -0.43, "mean of all atoms": 0.04}, "gap_eV": {"r²SCAN+rVV10": 0.57, "HSE06-D3(BJ)": 0.98}, "dipole_e_Å": 1.44}, {"state": "the path's end", "is": "a minimum", "energy_eV": -0.61, "lengths_Å": {"H79–C104": 1.09, "Ru81–Si55": 2.55, "Si55–H79": 3.34, "Ru81–C98": 2.16, "Ru81–C99": 2.17, "Ru81–C101": 2.14, "Ru81–C102": 2.21, "Ru81–C104": 3.27}, "bonded_neighbours_Å": {"Si55": "Si54 2.43, Si47 2.45, Si42 2.47, Ru81 2.55", "H79": "C104 1.09", "Ru81": "9 C at 2.14 to 2.29, Si55 2.55", "C98": "H106 1.08, H105 1.09, C99 1.42, Ru81 2.16", "C99": "C98 1.42, C101 1.43, C100 1.50, Ru81 2.17", "C101": "H110 1.09, C99 1.43, C102 1.43, Ru81 2.14", "C102": "C101 1.43, C104 1.51, C103 1.51, Ru81 2.21", "C104": "H79 1.09, H115 1.09, H114 1.10, C102 1.51"}, "loewdin_charges_e": {"Si55": 0.02, "H79": 0.17, "Ru81": 0.69, "C98": -0.4, "C99": 0.06, "C101": -0.17, "C102": -0.01, "C104": -0.42, "mean of all atoms": 0.04}, "gap_eV": {"r²SCAN+rVV10": 1.66, "HSE06-D3(BJ)": 2.09}, "dipole_e_Å": 0.94}, {"state": "the surface after the step", "is": "a minimum", "lengths_Å": {"Ru81–Si55": 2.41}, "bonded_neighbours_Å": {"Si55": "Si54 2.33, Si47 2.34, Si42 2.34, Ru81 2.41", "Ru81": "H78 1.72, C88 2.12, C87 2.12, C86 2.17, C83 2.20, C82 2.22, Si55 2.41, Si54 2.49"}, "loewdin_charges_e": {"Si55": -0.11, "Ru81": 0.48, "mean of all atoms": 0.04}, "gap_eV": {"r²SCAN+rVV10": 0.81, "HSE06-D3(BJ)": 1.4}, "band_edges_from_the_vacuum_eV": {"r²SCAN+rVV10": {"highest_filled": -3.87, "lowest_empty": -3.06}, "HSE06-D3(BJ)": {"highest_filled": -4.11, "lowest_empty": -2.71}}, "dipole_e_Å": 0.67, "other_bonds_since_the_reactants": "Si54–Ru81 and H78–Ru81 formed"}, {"state": "the leaving gas", "is": "a molecule of C₇H₁₂", "lengths_Å": {"H79–C104": 1.1}, "bonded_neighbours_Å": {"H79": "C104 1.10", "C98": "H106 1.08, H105 1.08, C99 1.34", "C99": "C98 1.34, C101 1.46, C100 1.50", "C101": "H110 1.09, C102 1.34, C99 1.46", "C102": "C101 1.34, C104 1.50, C103 1.50", "C104": "H114 1.09, H115 1.09, H79 1.10, C102 1.50"}, "loewdin_charges_e": {"H79": 0.2, "C98": -0.35, "C99": 0.08, "C101": -0.17, "C102": 0.1, "C104": -0.46, "mean of all atoms": 0.04}, "homo_lumo_gap_eV": {"r²SCAN+rVV10": 4.32, "HSE06-D3(BJ)": 5.12}}]}, "structures": {"about": "Positions in Å of the reacting groups and the atoms that hold them, with the vacuum along +z. The slab is periodic in its plane, so two bonded atoms may be printed a cell apart. The minima and saddles are r²SCAN+rVV10's.", "the path's start": "Si42 6.87 9.44 13.74; Si47 9.59 12.15 13.73; Si54 10.37 8.66 14.95; Si55 8.66 10.36 14.96; H79 8.28 10.73 16.36; Ru81 7.06 11.86 18.90; C82 8.73 12.98 19.81; C83 7.54 13.78 19.88; C84 6.93 14.37 21.11; C85 7.49 15.76 21.42; C86 7.12 14.03 18.53; C87 8.04 13.39 17.64; C88 9.03 12.75 18.43; H89 9.30 12.63 20.65; H90 5.84 14.43 20.98; H91 7.10 13.70 21.95; H92 7.30 16.44 20.59; H93 8.57 15.71 21.57; H94 7.04 16.17 22.32; H95 6.27 14.62 18.24; H96 7.99 13.39 16.56; H97 9.86 12.16 18.05; C98 7.59 9.75 19.02; C99 6.81 10.13 20.16; C100 7.38 9.99 21.54; C101 5.55 10.78 20.02; C102 4.99 11.28 18.80; C103 3.83 12.24 18.90; C104 5.60 11.00 17.55; H105 8.62 9.50 19.23; H106 7.17 9.17 18.20; H107 8.47 10.05 21.52; H108 7.12 9.01 21.96; H109 7.00 10.75 22.22; H110 5.08 11.12 20.94; H111 3.84 12.79 19.85; H112 2.88 11.69 18.84; H113 3.85 12.95 18.08; H114 5.85 9.99 17.26; H115 5.24 11.60 16.71", "saddle 1": "Si42 6.93 9.48 13.75; Si47 9.54 12.09 13.76; Si54 10.28 8.74 14.98; Si55 8.56 10.45 15.18; H79 7.33 11.09 17.00; Ru81 7.47 11.84 18.73; C82 8.94 13.00 19.82; C83 7.71 13.74 19.82; C84 6.95 14.19 21.03; C85 7.38 15.60 21.45; C86 7.40 14.05 18.46; C87 8.44 13.53 17.64; C88 9.39 12.89 18.46; H89 9.46 12.64 20.69; H90 5.88 14.19 20.80; H91 7.11 13.49 21.85; H92 7.21 16.31 20.64; H93 8.44 15.62 21.70; H94 6.81 15.93 22.32; H95 6.54 14.59 18.12; H96 8.46 13.56 16.56; H97 10.28 12.38 18.12; C98 8.10 9.76 18.90; C99 7.25 10.08 19.99; C100 7.76 9.96 21.40; C101 5.97 10.69 19.81; C102 5.43 11.20 18.60; C103 4.21 12.06 18.66; C104 6.03 10.85 17.31; H105 9.13 9.54 19.16; H106 7.77 9.26 18.00; H107 8.84 10.04 21.43; H108 7.50 8.97 21.80; H109 7.33 10.71 22.06; H110 5.47 11.01 20.72; H111 4.13 12.58 19.61; H112 3.31 11.44 18.53; H113 4.21 12.79 17.85; H114 6.14 9.79 17.11; H115 5.57 11.38 16.47", "saddle 2": "Si42 6.93 9.48 13.78; Si47 9.54 12.09 13.75; Si54 10.30 8.73 14.97; Si55 8.60 10.45 15.18; H79 6.28 10.91 16.85; Ru81 7.29 11.70 18.54; C82 8.93 12.59 19.57; C83 7.79 13.47 19.64; C84 7.14 13.99 20.88; C85 7.78 15.30 21.34; C86 7.49 13.88 18.30; C87 8.43 13.27 17.43; C88 9.32 12.47 18.20; H89 9.41 12.12 20.41; H90 6.07 14.15 20.70; H91 7.22 13.24 21.68; H92 7.69 16.07 20.57; H93 8.85 15.16 21.55; H94 7.31 15.67 22.25; H95 6.69 14.54 18.00; H96 8.44 13.35 16.35; H97 10.12 11.86 17.80; C98 7.60 9.51 18.62; C99 6.97 9.96 19.81; C100 7.65 9.75 21.13; C101 5.78 10.75 19.80; C102 5.14 11.33 18.67; C103 4.05 12.33 18.92; C104 5.26 10.80 17.28; H105 8.59 9.10 18.71; H106 7.04 9.15 17.77; H107 8.72 9.64 21.00; H108 7.28 8.82 21.59; H109 7.46 10.56 21.83; H110 5.49 11.16 20.76; H111 4.10 12.77 19.91; H112 3.07 11.85 18.81; H113 4.08 13.13 18.17; H114 5.04 9.73 17.20; H115 4.61 11.36 16.61", "the path's end": "Si42 6.95 9.47 13.90; Si47 9.55 12.08 13.88; Si54 10.40 8.62 14.96; Si55 8.73 10.33 15.39; H79 5.61 9.96 16.54; Ru81 8.72 10.46 17.94; C82 10.90 10.05 18.45; C83 10.23 10.40 19.65; C84 10.28 9.64 20.94; C85 11.54 10.01 21.73; C86 9.70 11.72 19.48; C87 10.04 12.20 18.19; C88 10.77 11.15 17.55; H89 11.41 9.13 18.25; H90 9.39 9.87 21.53; H91 10.27 8.57 20.74; H92 11.56 11.08 21.95; H93 12.43 9.76 21.16; H94 11.57 9.46 22.68; H95 9.15 12.27 20.24; H96 9.82 13.17 17.78; H97 11.20 11.19 16.57; C98 7.74 8.59 17.49; C99 7.32 9.03 18.78; C100 7.52 8.15 19.98; C101 6.84 10.36 18.96; C102 6.67 11.30 17.89; C103 6.63 12.75 18.31; C104 5.72 11.01 16.76; H105 8.31 7.67 17.46; H106 7.08 8.71 16.65; H107 8.40 7.52 19.86; H108 6.65 7.48 20.05; H109 7.59 8.70 20.91; H110 6.82 10.72 19.99; H111 7.21 12.93 19.22; H112 5.59 13.07 18.49; H113 7.02 13.40 17.53; H114 4.72 11.37 17.05; H115 5.99 11.55 15.85"}, "run_times": ["search for the step's paths with the learned potential PET-MAD and D3(BJ) (115 atoms): 4,504 s on 16 vCPUs (AMD EPYC).", "first guesses at the step's saddles with the learned potential PET-MAD and D3(BJ), 2 runs (115 atoms): 626 to 779 s each on 16 vCPUs (AMD EPYC).", "searches for saddles and their ends with a learned potential, and not DFT, 3 runs (115 atoms): 11 to 345 s each on one shared H100.", "relaxations with a learned potential, and not DFT, 2 runs (96 to 115 atoms): 34 to 36 s each on one shared H100.", "checks of the proposed structures with the learned potential PET-MAD and D3(BJ), 2 runs (115 atoms): 147 to 587 s each on 8 vCPUs (AMD EPYC, Intel Xeon).", "r²SCAN+rVV10 relaxation in our DFT code, with the learned potential PET-MAD choosing the steps, 12 runs (80 to 115 atoms): 33 to 271 s each on 16 vCPUs (AMD EPYC, AMD EPYC 9755).", "r²SCAN+rVV10 single point in our DFT code, with a search for lower electronic states, 24 runs (80 to 115 atoms): 61 to 369 s each on 16 vCPUs (AMD EPYC, AMD EPYC 9755, Intel Xeon, Intel Xeon 6975P-C).", "r²SCAN+rVV10 relaxation of a molecule in our DFT code, with the learned potential PET-MAD choosing the steps (35 atoms): 41 s on 16 vCPUs (AMD EPYC).", "r²SCAN+rVV10 single point of a molecule in our DFT code, with a search for lower electronic states, 2 runs (35 atoms): 47 to 52 s each on 16 vCPUs (AMD EPYC).", "r²SCAN+rVV10 search for saddles and their ends in our DFT code, with the learned potential PET-MAD choosing the steps, 4 runs (115 atoms): 1,123 to 2,426 s each on 16 vCPUs (AMD EPYC).", "search for the lowest product with the learned potential PET-MAD and D3(BJ) (115 atoms): 663 s on 16 vCPUs (AMD EPYC).", "r²SCAN+rVV10 relaxation of a molecule in our DFT code, with the learned potential PET-MAD choosing the steps, 4 runs (19 atoms): 32 to 57 s each on 8 vCPUs (AMD EPYC).", "r²SCAN+rVV10 single point of a molecule in our DFT code, with a search for lower electronic states, 6 runs (19 atoms): 56 to 92 s each on 8 vCPUs (AMD EPYC).", "rev-vdW-DF2 single point in our DFT code, with a search for lower electronic states, 2 runs (80 to 96 atoms): 32 to 109 s each on 16 vCPUs (AMD EPYC, Intel Xeon 6975P-C).", "RPBE single point in our DFT code, with a search for lower electronic states, 2 runs (80 to 96 atoms): 24 to 160 s each on 16 vCPUs (AMD EPYC, AMD EPYC 9755).", "HSE06-D3(BJ) single point in our DFT code, with a search for lower electronic states (96 atoms): 16 s on one H100.", "rev-vdW-DF2 single point of a molecule in our DFT code, with a search for lower electronic states (35 atoms): 17 s on 16 vCPUs (AMD EPYC).", "RPBE single point of a molecule in our DFT code, with a search for lower electronic states (35 atoms): 12 s on 16 vCPUs (AMD EPYC).", "HSE06-D3(BJ) single point of a molecule in our DFT code, with a search for lower electronic states (35 atoms): 13 s on one H200.", "rev-vdW-DF2 single point of a molecule in our DFT code, with a search for lower electronic states, 2 runs (19 atoms): 39 to 40 s each on 8 vCPUs (AMD EPYC).", "RPBE single point of a molecule in our DFT code, with a search for lower electronic states, 2 runs (19 atoms): 21 to 22 s each on 8 vCPUs (AMD EPYC).", "HSE06-D3(BJ) single point of a molecule in our DFT code, with a search for lower electronic states, 2 runs (19 atoms): 57 to 62 s each on 8 vCPUs (AMD EPYC).", "HSE06-D3(BJ) single point in our DFT code, with a search for lower electronic states (80 atoms): 20 s on one H200.", "rev-vdW-DF2 single points on 5 structures in our DFT code, with a search for lower electronic states, 2 runs (115 atoms): 384 to 472 s each on 16 vCPUs (AMD EPYC).", "RPBE single points on 5 structures in our DFT code, with a search for lower electronic states, 2 runs (115 atoms): 343 to 385 s each on 16 vCPUs (AMD EPYC).", "HSE06-D3(BJ) single points on 5 structures in our DFT code, with a search for lower electronic states, 2 runs (115 atoms): 70 to 97 s each on one H200.", "r²SCAN+rVV10 single points on 5 structures in our DFT code, with a search for lower electronic states, 2 runs (115 atoms): 1,777 to 1,858 s each on 16 vCPUs (AMD EPYC).", "r²SCAN+rVV10 force constants by finite differences in our DFT code, 12 runs (35 to 115 atoms): 168 to 1,418 s each on 16 vCPUs (AMD EPYC, Intel Xeon).", "r²SCAN+rVV10 force constants by finite differences in our DFT code, 2 runs (19 atoms): 484 to 511 s each on 8 vCPUs (AMD EPYC).", "single points of a molecule or a capped cluster in HSE06-D3(BJ), ωB97M-V, r²SCAN+rVV10, in a triple-zeta basis, in our DFT code, 3 runs (19 to 35 atoms): 9 to 74 s each on 8 vCPUs (AMD EPYC).", "single points of a molecule or a capped cluster in HSE06-D3(BJ), ωB97M-V, r²SCAN+rVV10, in a triple-zeta basis, in our DFT code, 5 runs (39 to 58 atoms): 93 to 237 s each on 16 vCPUs (AMD EPYC, Intel Xeon)."]}